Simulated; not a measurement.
{"formula": "LaGaO3", "space_group": "Pnma", "property": "the band gap in LAK, TASK, mTASK or HLE17, semilocal stand-ins for a hybrid", "method": {"name": "a meta-GGA made for gaps, starting from the crystal as relaxed in r²SCAN", "program": "VASP 6.6.1", "settings": {"functional": "mTASK"}, "run_in": "mTASK", "in_general": "Each meta-GGA is self-consistent on the ground state's structure and magnetic order, without spin–orbit coupling. In our tests against measured gaps, mean errors for s–p semiconductors and wide-gap insulators were: TASK +0.1 and −0.5 eV, mTASK +0.4 and +0.5, LAK −0.2 and −2.4, HLE17 −0.3 and −1.7, and r²SCAN −0.6 and −2.5. All were low for oxides with empty d shells, and TASK averaged −0.7 in oxides and fluorides. VASP gives the levels, and our own scripts find the band edges. Any check in GPAW calls Libxc through a wrapper of our own for LAK and HLE17, and makes some of its PAW files afresh."}, "structure": {"cell": {"a": 5.501, "b": 7.782, "c": 5.522}, "sites": [["La", "4c", 0.0203, 0.25, 0.4947], ["Ga", "4a", 0, 0, 0], ["O", "4c", -0.0086, 0.25, 0.9307], ["O", "8d", 0.2261, 0.5371, 0.7267]], "relaxed_in": "r²SCAN", "starting_structure": "a measured one from the Crystallography Open Database"}, "values": {"band_gap_in_mTASK_in_eV": 5.34, "excess_of_the_least_direct_gap_over_the_band_gap_in_mTASK_in_eV": 0.02}, "notes_on_the_results": {"notes": ["Band gap in mTASK, by VASP, on the structure that r²SCAN gave: 5.34 eV, indirect, from the zone-boundary point k = (0.5, 0, 0.5) to Γ. The least direct gap is 5.36 eV, at Γ. Here k is in the reciprocal axes of the conventional cell.", "Band gap in r²SCAN itself, by our DFT code in the ground state: 4.39 eV, indirect, from the zone-boundary point k = (0.5, 0, 0.5) to Γ."]}, "run_times": {"this_calculation": ["VASP, mTASK ground state and band-edge search (20 atoms, 36 k-points): 14 min on 16 vCPUs (AMD EPYC)."]}}